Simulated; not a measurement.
{"formula": "Na3Sr2OsO6", "space_group": "C2/m", "property": "effective masses", "method": {"name": "r²SCAN without spin–orbit coupling or phonons, as the bare bands' conductivity masses, averaged over each edge's carriers at 300 K", "program": "The DFT code and BoltzTraP2 26.3.1"}, "notes": ["A carrier's mass is the harmonic mean over directions.", "The distance to the next band is the least at one k-point, among the states within 0.1 eV of the edge.", "Spin–orbit coupling on its heavy atoms can change the masses markedly.", "The moments are held in their order, which a real crystal may have lost at 300 K. Another order, even of nearly the same energy, can halve or double a heavy mass.", "Values are capped at 50 mₑ. A heavier mass is only rough, and the interpolation's noise can make it far too light.", "The remaining notes are on the crystal's structure and ground state.", "With spin–orbit coupling a gap in r²SCAN is usually too narrow, so it needn't be nearer the real one than the gap without.", "The magnetic orders were compared without spin–orbit coupling, which is strong on Os, and can change which is lowest.", "r²SCAN can choose the wrong magnetic order, or give one to a crystal that really has none."], "caution": "Some of these results are doubtful; see the notes after them.", "structure": {"cell": {"a": 5.924, "b": 10.43, "c": 5.8, "beta": 109.32}, "sites": [["Na", "2a", 0, 0, 0], ["Na", "4g", 0, 0.3566, 0], ["Sr", "4h", 0, 0.1687, 0.5], ["Os", "2d", 0, 0.5, 0.5], ["O", "4i", 0.286, 0, 0.7049], ["O", "8j", 0.2056, 0.3641, 0.7167]], "relaxed_in": "r²SCAN", "starting_structure": "a calculated one from the Alexandria database"}, "values": {"electron_mass_mₑ": 9.5, "electron_masses_by_direction_mₑ": {"at 2° from a": 4.6, "along b": 16, "at 2° from the normal to the ab plane": 27}, "electron_density_of_states_mass_mₑ": 11, "effective_density_of_conduction_states_at_300_K_per_cm3": 8.6e+20, "distance_to_the_next_conduction_band_of_its_spin_eV": 0.01, "hole_mass_mₑ": 8.3, "hole_masses_by_direction_mₑ": {"at 5° from a": 3.6, "at 5° from the normal to the ab plane": 15, "along b": "over 50"}, "hole_density_of_states_mass_mₑ": 8.3, "effective_density_of_valence_states_at_300_K_per_cm3": 6e+20, "distance_to_the_next_valence_band_of_its_spin_eV": 0.03}, "ground_state": {"method": "r²SCAN", "program": "dft", "energy_above_hull_meV_per_atom": 32, "magnetic_order": "antiferromagnetic"}, "notes_on_the_results": {"notes": ["Holes: 3.60 mₑ at 5° from a, 15.4 at 5° from the normal to the ab plane and 55 along b, with a harmonic mean of 8.31. Their density-of-states mass, with all bands and valleys, is 8.26 mₑ. At the edge's own wavevector, the next band of its spin lies 0.16 eV lower. Among the states within 0.1 eV of the edge, that vertical distance falls to about 0.03 eV.", "The gap of these bands, 1.67 eV, is well under HSE06's, 2.95, so their edges may be other states than the real ones, or have other shapes.", "The magnetic cell is twice as large as the crystal's primitive cell. That folds the bands, so the next band can be the same one, brought from another wavevector.", "The remaining notes are on the crystal's structure and ground state.", "Without a U, the gap in r²SCAN of a compound with moments on an open d shell can be several times too narrow."], "on_the_method": {"known_error": "We have no test on magnets or on bands as narrow as its electrons' and holes', whose masses depend strongly on the functional, and whose real carriers often hop as small polarons."}}, "run_times": {"this_property": ["r²SCAN single point with band energies, 5 runs (24 atoms, 147 k-points, spin-polarised): from 56 s (bands at 47 k-points) to 4.4 min (bands at 320 k-points) on 16 vCPUs (Intel Xeon), summing to 12 min.", "BoltzTraP2, band interpolation and Boltzmann transport (24 atoms, 12 bands, 569 irreducible k-points): 10 s on 4 vCPUs (Intel Xeon).", "Together these used 3.1 vCPU-hours."]}}